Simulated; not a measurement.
{"formula": "PrScO3", "space_group": "Pnma", "property": "infrared spectrum", "method": {"name": "r²SCAN, from the harmonic vibrations at Γ and the Born charges", "program": "our DFT code", "known_error": "In our tests of r²SCAN on 200 measured infrared and Raman lines of 41 crystals, half of the frequencies were within 1.6% and nine in ten within 7%, soft ones worst, but no intensity was compared with a measurement; none of those tests used our PAW files with 4f in the core."}, "notes": ["By symmetry, the optical modes are 7Ag + 5B1g + 7B2g + 5B3g, seen in Raman spectra alone; 9B1u + 7B2u + 9B3u, seen in infrared spectra alone; and 8Au, seen in neither.", "Only a few kinds of bond are examined in naming a mode's motion, so it may also stretch others.", "The lines are at their harmonic, transverse frequencies. Stability away from Γ wasn't calculated. Intensities are areas, averaged over directions and for a mole of the formula as it's written. A relative one has the largest as 100, and is null where symmetry forbids the line. Brackets give the direction of the field that is absorbed. Only the main shares of the kinetic energy are given.", "The remaining notes are on the crystal's structure and ground state.", "Pr is calculated as trivalent, with its 4f electrons held in the core, so their moment and levels are left out. Its PAW file is pslibrary's, regenerated with an added f projector that was set by agreement with VASP.", "Pr's filled 4f level can really lie above the anions' bands, and narrow the gap greatly.", "The gap in r²SCAN is usually too narrow, unless a real 4f level lies inside it."], "structure": {"cell": {"a": 5.812, "b": 8.054, "c": 5.618}, "sites": [["Pr", "4c", 0.0536, 0.25, 0.4855], ["Sc", "4a", 0, 0, 0], ["O", "4c", 0.4638, 0.25, 0.603], ["O", "8d", 0.2023, 0.5548, 0.7017]], "relaxed_in": "r²SCAN", "starting_structure": "a measured one from the Crystallography Open Database"}, "values": {"infrared_active_lines": 25, "strongest_line_cm-1": 330, "its_intensity_km_per_mol": 741, "total_intensity_km_per_mol": 5395, "highest_polar_longitudinal_frequency_cm-1": 657, "lines": [{"frequency_cm-1": 93, "symmetry": "Au", "relative_intensity": null, "raman_active": false, "kinetic_energy": "Pr 84%"}, {"frequency_cm-1": 108, "symmetry": "B3u (∥ a)", "relative_intensity": 1, "raman_active": false, "kinetic_energy": "Pr 82%"}, {"frequency_cm-1": 112, "symmetry": "Ag", "relative_intensity": null, "raman_active": true, "kinetic_energy": "Pr 95%"}, {"frequency_cm-1": 115, "symmetry": "B1u (∥ c)", "relative_intensity": 0, "raman_active": false, "kinetic_energy": "Pr 84%"}, {"frequency_cm-1": 117, "symmetry": "B2g", "relative_intensity": null, "raman_active": true, "kinetic_energy": "Pr 98%"}, {"frequency_cm-1": 129, "symmetry": "B3g", "relative_intensity": null, "raman_active": true, "kinetic_energy": "Pr 93%"}, {"frequency_cm-1": 131, "symmetry": "Ag", "relative_intensity": null, "raman_active": true, "kinetic_energy": "Pr 77%, O 23%"}, {"frequency_cm-1": 144, "symmetry": "B1g", "relative_intensity": null, "raman_active": true, "kinetic_energy": "Pr 77%, O 23%"}, {"frequency_cm-1": 154, "symmetry": "B2u (∥ b)", "relative_intensity": 41, "raman_active": false, "kinetic_energy": "O 63%, Pr 23%"}, {"frequency_cm-1": 157, "symmetry": "B2g", "relative_intensity": null, "raman_active": true, "kinetic_energy": "Pr 98%"}, {"frequency_cm-1": 170, "symmetry": "Au", "relative_intensity": null, "raman_active": false, "kinetic_energy": "O 52%, Sc 35%"}, {"frequency_cm-1": 171, "symmetry": "B1u (∥ c)", "relative_intensity": 55, "raman_active": false, "kinetic_energy": "O 54%, Pr 31%, Sc 15%"}, {"frequency_cm-1": 191, "symmetry": "B2u (∥ b)", "relative_intensity": 1, "raman_active": false, "kinetic_energy": "Sc 75%, O 15%"}, {"frequency_cm-1": 195, "symmetry": "B3u (∥ a)", "relative_intensity": 43, "raman_active": false, "kinetic_energy": "O 39%, Pr 37%, Sc 24%"}, {"frequency_cm-1": 201, "symmetry": "B1g", "relative_intensity": null, "raman_active": true, "kinetic_energy": "O 86%"}, {"frequency_cm-1": 228, "symmetry": "Ag", "relative_intensity": null, "raman_active": true, "kinetic_energy": "O 73%, Pr 27%"}, {"frequency_cm-1": 230, "symmetry": "Au", "relative_intensity": null, "raman_active": false, "kinetic_energy": "Sc 91%"}, {"frequency_cm-1": 239, "symmetry": "B3u (∥ a)", "relative_intensity": 9, "raman_active": false, "kinetic_energy": "O 54%, Sc 44%"}, {"frequency_cm-1": 254, "symmetry": "Au", "relative_intensity": null, "raman_active": false, "kinetic_energy": "O 55%, Sc 45%"}, {"frequency_cm-1": 260, "symmetry": "B2g", "relative_intensity": null, "raman_active": true, "kinetic_energy": "O 98%"}, {"frequency_cm-1": 279, "symmetry": "B1u (∥ c)", "relative_intensity": 47, "raman_active": false, "kinetic_energy": "Sc 53%, O 42%"}, {"frequency_cm-1": 283, "symmetry": "B3u (∥ a)", "relative_intensity": 41, "raman_active": false, "kinetic_energy": "O 73%, Sc 25%"}, {"frequency_cm-1": 287, "symmetry": "B1u (∥ c)", "relative_intensity": 14, "raman_active": false, "kinetic_energy": "O 58%, Sc 34%"}, {"frequency_cm-1": 296, "symmetry": "B2u (∥ b)", "relative_intensity": 70, "raman_active": false, "kinetic_energy": "Sc 72%, O 27%"}, {"frequency_cm-1": 298, "symmetry": "B3g", "relative_intensity": null, "raman_active": true, "kinetic_energy": "O 93%"}, {"frequency_cm-1": 306, "symmetry": "Ag", "relative_intensity": null, "raman_active": true, "kinetic_energy": "O 100%"}, {"frequency_cm-1": 323, "symmetry": "Au", "relative_intensity": null, "raman_active": false, "kinetic_energy": "O 68%, Sc 31%"}, {"frequency_cm-1": 328, "symmetry": "B1u (∥ c)", "relative_intensity": 24, "raman_active": false, "kinetic_energy": "O 62%, Sc 36%"}, {"frequency_cm-1": 330, "symmetry": "B3u (∥ a)", "relative_intensity": 100, "raman_active": false, "kinetic_energy": "Sc 57%, O 42%"}, {"frequency_cm-1": 331, "symmetry": "B2u (∥ b)", "relative_intensity": 43, "raman_active": false, "kinetic_energy": "O 67%, Sc 29%"}, {"frequency_cm-1": 340, "symmetry": "B2g", "relative_intensity": null, "raman_active": true, "kinetic_energy": "O 98%"}, {"frequency_cm-1": 345, "symmetry": "B3u (∥ a)", "relative_intensity": 8, "raman_active": false, "kinetic_energy": "O 54%, Sc 35%"}, {"frequency_cm-1": 359, "symmetry": "B1g", "relative_intensity": null, "raman_active": true, "kinetic_energy": "O 93%"}, {"frequency_cm-1": 365, "symmetry": "Au", "relative_intensity": null, "raman_active": false, "kinetic_energy": "Sc 81%, O 18%", "motion": "stretches Sc–O"}, {"frequency_cm-1": 365, "symmetry": "B2u (∥ b)", "relative_intensity": 38, "raman_active": false, "kinetic_energy": "Sc 83%, O 16%", "motion": "stretches Sc–O"}, {"frequency_cm-1": 372, "symmetry": "B1u (∥ c)", "relative_intensity": 77, "raman_active": false, "kinetic_energy": "Sc 59%, O 38%", "motion": "stretches Sc–O"}, {"frequency_cm-1": 373, "symmetry": "Ag", "relative_intensity": null, "raman_active": true, "kinetic_energy": "O 98%"}, {"frequency_cm-1": 395, "symmetry": "B1u (∥ c)", "relative_intensity": 16, "raman_active": false, "kinetic_energy": "Sc 58%, O 38%", "motion": "stretches Sc–O"}, {"frequency_cm-1": 422, "symmetry": "B3u (∥ a)", "relative_intensity": 16, "raman_active": false, "kinetic_energy": "O 50%, Sc 46%", "motion": "stretches Sc–O"}, {"frequency_cm-1": 430, "symmetry": "B3g", "relative_intensity": null, "raman_active": true, "kinetic_energy": "O 100%"}, {"frequency_cm-1": 433, "symmetry": "B2g", "relative_intensity": null, "raman_active": true, "kinetic_energy": "O 99%"}, {"frequency_cm-1": 434, "symmetry": "Ag", "relative_intensity": null, "raman_active": true, "kinetic_energy": "O 100%"}, {"frequency_cm-1": 451, "symmetry": "Au", "relative_intensity": null, "raman_active": false, "kinetic_energy": "O 91%", "motion": "stretches Sc–O"}, {"frequency_cm-1": 458, "symmetry": "B1u (∥ c)", "relative_intensity": 0, "raman_active": false, "kinetic_energy": "O 90%"}, {"frequency_cm-1": 463, "symmetry": "B2u (∥ b)", "relative_intensity": 0, "raman_active": false, "kinetic_energy": "O 96%", "motion": "stretches Sc–O"}, {"frequency_cm-1": 474, "symmetry": "B3g", "relative_intensity": null, "raman_active": true, "kinetic_energy": "O 100%", "motion": "stretches Sc–O"}, {"frequency_cm-1": 478, "symmetry": "B1g", "relative_intensity": null, "raman_active": true, "kinetic_energy": "O 100%", "motion": "stretches Sc–O"}, {"frequency_cm-1": 480, "symmetry": "B3u (∥ a)", "relative_intensity": 28, "raman_active": false, "kinetic_energy": "O 96%", "motion": "stretches Sc–O"}, {"frequency_cm-1": 481, "symmetry": "B2u (∥ b)", "relative_intensity": 33, "raman_active": false, "kinetic_energy": "O 96%", "motion": "stretches Sc–O"}, {"frequency_cm-1": 485, "symmetry": "Ag", "relative_intensity": null, "raman_active": true, "kinetic_energy": "O 100%", "motion": "stretches Sc–O"}, {"frequency_cm-1": 485, "symmetry": "Au", "relative_intensity": null, "raman_active": false, "kinetic_energy": "O 96%", "motion": "stretches Sc–O"}, {"frequency_cm-1": 504, "symmetry": "B2g", "relative_intensity": null, "raman_active": true, "kinetic_energy": "O 100%"}, {"frequency_cm-1": 510, "symmetry": "B1u (∥ c)", "relative_intensity": 18, "raman_active": false, "kinetic_energy": "O 95%", "motion": "stretches Sc–O"}, {"frequency_cm-1": 537, "symmetry": "B3u (∥ a)", "relative_intensity": 2, "raman_active": false, "kinetic_energy": "O 67%, Sc 33%"}, {"frequency_cm-1": 614, "symmetry": "B1g", "relative_intensity": null, "raman_active": true, "kinetic_energy": "O 98%", "motion": "stretches Sc–O"}, {"frequency_cm-1": 653, "symmetry": "B2g", "relative_intensity": null, "raman_active": true, "kinetic_energy": "O 100%", "motion": "stretches Sc–O"}, {"frequency_cm-1": 670, "symmetry": "B3g", "relative_intensity": null, "raman_active": true, "kinetic_energy": "O 100%", "motion": "stretches Sc–O"}]}, "ground_state": {"method": "r²SCAN", "program": "our DFT code", "energy_above_hull_meV_per_atom": 0, "magnetic_order_without_4f_moments": "none"}, "notes_on_the_results": {"notes": ["The Born charges, as means over directions and each element's atoms, are 4.00 for Pr, 4.00 for Sc and −2.67 for O. A line's dipole needn't follow from the mean Born charges, since their principal values run from −3.30 to −2.02 for O."]}, "run_times": {"this_property": ["Our DFT code, r²SCAN DFPT Γ-point phonons, permittivity and Born charges with their ground state (20 atoms, 36 k-points, 144-point k-mesh for the field's response in a reduced basis): 3.0 min on 16 vCPUs (AMD EPYC)."]}}